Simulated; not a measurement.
{"formula": "C22H25NO5S", "space_group": "P1", "property": "electric field gradients and quadrupole couplings", "method": {"name": "r²SCAN+rVV10", "program": "dft", "known_error": "In our tests on 74 crystals, 83 quadrupole couplings of various elements lay typically 10% from the measured ones, and within 25% four times in five, though small ones can be far off."}, "notes": ["The gradients are for atoms at rest. Vzz is the tensor's principal value of largest size. A coupling is the size of eQVzz/h, for the isotope's tabulated quadrupole moment Q (Stone, IAEA, INDC(NDS)-0833, 2021). A site's number counts its element's sites in the structure's order.", "Our tests had no ²H, and no ¹⁴N in a molecule. Where water or a CH₃, NH₃ or NH₄ group turns, a measured coupling is an average, and can be far smaller.", "The remaining notes are on the crystal's structure and ground state.", "In a crystal of molecules, the gap in r²SCAN+rVV10 was typically 35 to 45% narrower than by G₀W₀ in our tests."], "caution": "Some of these results are doubtful; see the notes after them.", "values": {"sites": {"C1": {"Vzz_1e21_V_per_m2": 3.2, "asymmetry": 0.25}, "C2": {"Vzz_1e21_V_per_m2": 2.78, "asymmetry": 0.22}, "C3": {"Vzz_1e21_V_per_m2": 3.13, "asymmetry": 0.09}, "C4": {"Vzz_1e21_V_per_m2": 3.06, "asymmetry": 0.16}, "C5": {"Vzz_1e21_V_per_m2": 3.82, "asymmetry": 0.54}, "C6": {"Vzz_1e21_V_per_m2": 2.73, "asymmetry": 0.05}, "C7": {"Vzz_1e21_V_per_m2": 3.56, "asymmetry": 0.49}, "C8": {"Vzz_1e21_V_per_m2": -2.5, "asymmetry": 0.25}, "C9": {"Vzz_1e21_V_per_m2": 2.55, "asymmetry": 0.56}, "C10": {"Vzz_1e21_V_per_m2": 2.79, "asymmetry": 0.22}, "C11": {"Vzz_1e21_V_per_m2": 0.48, "asymmetry": 0.33}, "C12": {"Vzz_1e21_V_per_m2": 3.8, "asymmetry": 0.24}, "C13": {"Vzz_1e21_V_per_m2": 3.75, "asymmetry": 1.0}, "C14": {"Vzz_1e21_V_per_m2": -2.32, "asymmetry": 1.0}, "C15": {"Vzz_1e21_V_per_m2": 0.57, "asymmetry": 0.22}, "C16": {"Vzz_1e21_V_per_m2": 2.81, "asymmetry": 0.07}, "C17": {"Vzz_1e21_V_per_m2": 2.97, "asymmetry": 0.15}, "C18": {"Vzz_1e21_V_per_m2": 5.01, "asymmetry": 0.3}, "C19": {"Vzz_1e21_V_per_m2": 2.67, "asymmetry": 0.42}, "C20": {"Vzz_1e21_V_per_m2": 2.92, "asymmetry": 0.17}, "C21": {"Vzz_1e21_V_per_m2": 0.76, "asymmetry": 0.97}, "C22": {"Vzz_1e21_V_per_m2": 2.62, "asymmetry": 0.22}, "H1": {"Vzz_1e21_V_per_m2": 2.53, "asymmetry": 0.03, "isotope": "2H", "quadrupole_coupling_size_MHz": 0.175, "highest_NQR_line_MHz": 0.133}, "H2": {"Vzz_1e21_V_per_m2": 2.92, "asymmetry": 0.07, "isotope": "2H", "quadrupole_coupling_size_MHz": 0.202, "highest_NQR_line_MHz": 0.155}, "H3": {"Vzz_1e21_V_per_m2": 2.61, "asymmetry": 0.06, "isotope": "2H", "quadrupole_coupling_size_MHz": 0.18, "highest_NQR_line_MHz": 0.138}, "H4": {"Vzz_1e21_V_per_m2": 2.91, "asymmetry": 0.06, "isotope": "2H", "quadrupole_coupling_size_MHz": 0.201, "highest_NQR_line_MHz": 0.153}, "H5": {"Vzz_1e21_V_per_m2": 2.81, "asymmetry": 0.04, "isotope": "2H", "quadrupole_coupling_size_MHz": 0.194, "highest_NQR_line_MHz": 0.148}, "H6": {"Vzz_1e21_V_per_m2": 2.79, "asymmetry": 0.02, "isotope": "2H", "quadrupole_coupling_size_MHz": 0.193, "highest_NQR_line_MHz": 0.146}, "H7": {"Vzz_1e21_V_per_m2": 2.8, "asymmetry": 0.08, "isotope": "2H", "quadrupole_coupling_size_MHz": 0.193, "highest_NQR_line_MHz": 0.149}, "H8": {"Vzz_1e21_V_per_m2": 2.6, "asymmetry": 0.07, "isotope": "2H", "quadrupole_coupling_size_MHz": 0.18, "highest_NQR_line_MHz": 0.138}, "H9": {"Vzz_1e21_V_per_m2": 2.86, "asymmetry": 0.06, "isotope": "2H", "quadrupole_coupling_size_MHz": 0.198, "highest_NQR_line_MHz": 0.151}, "H10": {"Vzz_1e21_V_per_m2": 2.85, "asymmetry": 0.03, "isotope": "2H", "quadrupole_coupling_size_MHz": 0.197, "highest_NQR_line_MHz": 0.149}, "H11": {"Vzz_1e21_V_per_m2": 2.81, "asymmetry": 0.03, "isotope": "2H", "quadrupole_coupling_size_MHz": 0.194, "highest_NQR_line_MHz": 0.147}, "H12": {"Vzz_1e21_V_per_m2": 2.65, "asymmetry": 0.04, "isotope": "2H", "quadrupole_coupling_size_MHz": 0.183, "highest_NQR_line_MHz": 0.139}, "H13": {"Vzz_1e21_V_per_m2": 2.86, "asymmetry": 0.07, "isotope": "2H", "quadrupole_coupling_size_MHz": 0.198, "highest_NQR_line_MHz": 0.152}, "H14": {"Vzz_1e21_V_per_m2": 2.89, "asymmetry": 0.06, "isotope": "2H", "quadrupole_coupling_size_MHz": 0.2, "highest_NQR_line_MHz": 0.153}, "H15": {"Vzz_1e21_V_per_m2": 3.19, "asymmetry": 0.21, "isotope": "2H", "quadrupole_coupling_size_MHz": 0.221, "highest_NQR_line_MHz": 0.177}, "H16": {"Vzz_1e21_V_per_m2": 2.84, "asymmetry": 0.03, "isotope": "2H", "quadrupole_coupling_size_MHz": 0.196, "highest_NQR_line_MHz": 0.148}, "H17": {"Vzz_1e21_V_per_m2": 2.66, "asymmetry": 0.07, "isotope": "2H", "quadrupole_coupling_size_MHz": 0.184, "highest_NQR_line_MHz": 0.141}, "H18": {"Vzz_1e21_V_per_m2": 2.85, "asymmetry": 0.04, "isotope": "2H", "quadrupole_coupling_size_MHz": 0.197, "highest_NQR_line_MHz": 0.15}, "H19": {"Vzz_1e21_V_per_m2": 2.81, "asymmetry": 0.03, "isotope": "2H", "quadrupole_coupling_size_MHz": 0.194, "highest_NQR_line_MHz": 0.147}, "H20": {"Vzz_1e21_V_per_m2": 2.86, "asymmetry": 0.06, "isotope": "2H", "quadrupole_coupling_size_MHz": 0.198, "highest_NQR_line_MHz": 0.152}, "H21": {"Vzz_1e21_V_per_m2": 2.82, "asymmetry": 0.03, "isotope": "2H", "quadrupole_coupling_size_MHz": 0.195, "highest_NQR_line_MHz": 0.147}, "H22": {"Vzz_1e21_V_per_m2": 2.88, "asymmetry": 0.06, "isotope": "2H", "quadrupole_coupling_size_MHz": 0.199, "highest_NQR_line_MHz": 0.152}, "H23": {"Vzz_1e21_V_per_m2": 2.64, "asymmetry": 0.09, "isotope": "2H", "quadrupole_coupling_size_MHz": 0.183, "highest_NQR_line_MHz": 0.141}, "H24": {"Vzz_1e21_V_per_m2": 2.7, "asymmetry": 0.02, "isotope": "2H", "quadrupole_coupling_size_MHz": 0.187, "highest_NQR_line_MHz": 0.141}, "H25": {"Vzz_1e21_V_per_m2": 2.84, "asymmetry": 0.07, "isotope": "2H", "quadrupole_coupling_size_MHz": 0.197, "highest_NQR_line_MHz": 0.151}, "O1": {"Vzz_1e21_V_per_m2": -19.1, "asymmetry": 0.91, "isotope": "17O", "quadrupole_coupling_size_MHz": 11.8, "highest_NQR_line_MHz": 3.17}, "O2": {"Vzz_1e21_V_per_m2": -12.7, "asymmetry": 0.52, "isotope": "17O", "quadrupole_coupling_size_MHz": 7.85, "highest_NQR_line_MHz": 2.25}, "O3": {"Vzz_1e21_V_per_m2": -18.9, "asymmetry": 0.85, "isotope": "17O", "quadrupole_coupling_size_MHz": 11.7, "highest_NQR_line_MHz": 3.18}, "O4": {"Vzz_1e21_V_per_m2": 16.4, "asymmetry": 0.56, "isotope": "17O", "quadrupole_coupling_size_MHz": 10.2, "highest_NQR_line_MHz": 2.89}, "O5": {"Vzz_1e21_V_per_m2": -14.3, "asymmetry": 0.03, "isotope": "17O", "quadrupole_coupling_size_MHz": 8.85, "highest_NQR_line_MHz": 2.65}, "N": {"Vzz_1e21_V_per_m2": -9.23, "asymmetry": 0.29, "Vzz_axis": "at 83° to the line to its nearest atom, an H", "isotope": "14N", "quadrupole_coupling_size_MHz": 4.56, "highest_NQR_line_MHz": 3.75}, "S": {"Vzz_1e21_V_per_m2": 17.6, "asymmetry": 0.89, "isotope": "33S", "quadrupole_coupling_size_MHz": 29.6, "highest_NQR_line_MHz": 16.6}}}, "structure": {"cell": {"a": 5.476, "b": 8.818, "c": 10.635, "alpha": 78.99, "beta": 78.48, "gamma": 89.16}, "sites": [["C", "1a", 0, 0, 0], ["C", "1a", 0.0217, 0.439, 0.3928], ["C", "1a", 0.0326, 0.5376, 0.2731], ["C", "1a", 0.0343, 0.0469, 0.2133], ["C", "1a", 0.1679, 0.8354, 0.4744], ["C", "1a", 0.2127, 0.9101, -0.0012], ["C", "1a", 0.2141, 0.6436, 0.6735], ["C", "1a", 0.243, 0.9549, 0.2116], ["C", "1a", 0.245, 0.8147, 0.6073], ["C", "1a", 0.334, 0.8877, 0.1034], ["C", "1a", 0.2925, 0.3628, 0.8923], ["C", "1a", 0.4196, 0.5395, 0.6178], ["C", "1a", 0.4204, 0.5193, 0.8333], ["C", "1a", 0.5216, 0.0265, 0.6095], ["C", "1a", 0.5729, 0.5735, 0.9202], ["C", "1a", 0.6491, 0.3179, 0.3685], ["C", "1a", 0.6622, 0.4145, 0.2476], ["C", "1a", 0.823, 0.2282, 0.574], ["C", "1a", 0.8301, 0.3288, 0.4423], ["C", "1a", 0.8535, 0.5255, 0.1995], ["C", "1a", 0.8723, 0.0238, 0.8859], ["C", "1a", 0.9144, 0.0682, 0.1082], ["H", "1a", 0.0288, 0.6039, 0.6681], ["H", "1a", 0.1653, 0.4474, 0.4482], ["H", "1a", 0.1095, 0.8799, 0.6651], ["H", "1a", 0.1811, 0.6241, 0.2376], ["H", "1a", 0.1865, 0.3259, 0.8264], ["H", "1a", 0.1648, 0.37, 0.9839], ["H", "1a", 0.2819, 0.8566, 0.9152], ["H", "1a", 0.3424, 0.4278, 0.6117], ["H", "1a", 0.4994, 0.8182, 0.1021], ["H", "1a", 0.4289, 0.2749, 0.9131], ["H", "1a", 0.4527, 0.5847, 1.0128], ["H", "1a", 0.5299, 0.5908, 0.5219], ["H", "1a", 0.4976, 0.2334, 0.4047], ["H", "1a", 0.5203, 0.4031, 0.1918], ["H", "1a", 0.6445, 0.822, 0.5638], ["H", "1a", 0.6622, 0.6848, 0.8719], ["H", "1a", 0.6872, 0.2681, 0.65], ["H", "1a", 0.7145, 0.0999, 0.8992], ["H", "1a", 0.717, 0.4905, 0.9392], ["H", "1a", 0.7516, 0.1402, 0.1101], ["H", "1a", 0.8017, 0.9139, 0.8722], ["H", "1a", 0.8645, 0.6018, 0.1054], ["H", "1a", 1.0065, 0.2261, 0.5988], ["H", "1a", 1.0035, 0.072, 0.7961], ["H", "1a", 0.9649, 0.1007, 0.2966], ["O", "1a", 0.2359, 0.6314, 0.8061], ["O", "1a", 0.3551, 0.1123, 0.6435], ["O", "1a", 0.5789, 0.5195, 0.7097], ["O", "1a", 0.7652, 0.0684, 0.5751], ["O", "1a", 0.967, 0.7903, 0.4634], ["N", "1a", 0.4895, 0.8768, 0.601], ["S", "1a", 0.4023, 0.9293, 0.343]], "relaxed_in": "r²SCAN+rVV10", "starting_structure": "a measured one from the Crystallography Open Database"}, "ground_state": {"method": "r²SCAN+rVV10", "program": "dft", "energy_above_hull_meV_per_atom": 178, "magnetic_order": "none"}, "notes_on_the_results": {"notes": ["By Löwdin's projections, N's p orbital along the axis of Vzz holds 1.66 electrons, and the two across it 1.23 each on average. These counts move charge from anions to cations, so they compare only between sites with like neighbours, and to about 0.03 electron. In our tests such counts followed large changes of a gradient, but not always those of about 10%.", "Where the asymmetry is near 1, Vzz's sign and axis say little.", "The remaining notes are on the crystal's structure and ground state.", "Its volume ends 6% smaller than in the measured structure from which it began. The calculation leaves out thermal and zero-point expansion."]}, "run_times": {"this_property": ["r²SCAN+rVV10 single point with electric field gradients (54 atoms, 84 k-points): 27 s on 16 vCPUs (AMD EPYC).", "r²SCAN+rVV10 single point (54 atoms, 84 k-points): 43 s on 16 vCPUs (AMD EPYC).", "Together these used 19 vCPU-minutes."]}}